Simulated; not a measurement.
{"formula": "CuGaCOCl4", "space_group": "P-1", "property": "Bader charges", "method": {"name": "r²SCAN+rVV10, with Bader's analysis of the density", "program": "our DFT code", "known_error": "In our tests on over 100 crystals, our DFT code's and VASP's mean charges of an element differed by 0.01 e in the median, and by about 0.3 e at most, in perchlorates, where our DFT code's match a calculation with all the electrons."}, "notes": ["A Bader charge is not an oxidation state: in a salt it's usually smaller, and in an alloy it also counts how the atoms share the space.", "Our own script averages the atoms' charges, and gives any maximum of the density on a bond between two like atoms of a non-metal or metalloid to those atoms.", "The remaining notes are on the crystal's structure and ground state.", "r²SCAN binds monovalent Cu in halides too weakly against divalent Cu and the metal, by 0.3 to 0.5 eV for each Cu atom in our tests against measurement. So it makes the real CuCl, CuBr and CuI unstable, and halides with less Cu too stable.", "r²SCAN+rVV10 puts Cu's and Ag's filled d levels too high, so such a compound's gap is typically 1 to 2 eV too narrow, and can close."], "caution": "The crystal's structure or ground state is in some doubt; see the notes after the results.", "values": {"mean_charges_e": {"Cu": 0.74, "Ga": 1.65, "C": 1.09, "O": -1.17, "Cl": -0.58}, "mean_basin_volumes_Å3": {"Cu": 14.3, "Ga": 10.9, "C": 11.9, "O": 18.8, "Cl": 31.1}}, "structure": {"cell": {"a": 6.909, "b": 6.66, "c": 8.466, "alpha": 69.74, "beta": 84.82, "gamma": 86.34}, "sites": [["Cu", "2i", 0.2426, 0.0258, 0.2264], ["Ga", "2i", 0.2497, 0.2183, 0.761], ["C", "2i", 0.2639, 0.2937, 0.2271], ["O", "2i", 0.2852, 0.4559, 0.237], ["Cl", "2i", 0.017, 0.1828, 0.6112], ["Cl", "2i", 0.2118, 0.5053, 0.8215], ["Cl", "2i", 0.2561, 0.9245, 0.9883], ["Cl", "2i", 0.4794, 0.7903, 0.3949]], "relaxed_in": "r²SCAN+rVV10", "starting_structure": "a calculated one from the Materials Cloud three-dimensional crystals database, as copied in the data set Massive Atomic Diversity"}, "ground_state": {"method": "r²SCAN+rVV10", "program": "our DFT code", "energy_above_hull_meV_per_atom": 75, "magnetic_order": "none"}, "notes_on_the_results": {"notes": ["The remaining notes are on the crystal's structure and ground state.", "The crystal's relaxation moved far from the starting structure."]}, "run_times": {"this_property": ["Our DFT code, r²SCAN+rVV10 single point with Bader charges (16 atoms, 120 k-points): 20 s on 16 vCPUs (AMD EPYC)."]}}